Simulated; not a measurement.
{"formula": "Fr2MnCl4", "space_group": "I4/mmm", "property": "magnetic ordering temperature, exchange couplings and magnons", "method": {"name": "r²SCAN+U+rVV10 (U = 1.7 eV on Mn) fit to collinear orders' energies, with a classical Monte Carlo", "program": "The DFT code and UppASD 6.0.2", "known_error": "On oxides and fluorides with a U it was mostly too low, and came within a quarter of the measured ordering temperature for 7 of 9 in our first test but only 1 of 11 in a second, where it gave 0.1 to 2 times the measured one, and it was far too high for a ferromagnetic iodide."}, "notes": ["The couplings are from the energies of collinear orders, with the relaxed crystal held. 12 runs were made, in cells of up to 28 atoms. The k-meshes have 12 to 32 points.", "The Curie–Weiss temperature is much rougher than an ordering temperature, and can have the wrong sign where couplings compete.", "A coupling's neighbours are the number of such pairs that an atom of its first site has, on average.", "With the same couplings, quantum spins S would have mean-field and Curie–Weiss temperatures (S + 1)/S times as large as these classical ones.", "With a U the couplings and magnons may still be too strong. Classical spins order too low, which can hide that in the temperature.", "The values leave out spin–orbit coupling.", "The remaining notes are on the crystal's structure and ground state.", "Nearly all the compounds of Fr from which the hull is built are copies of like elements' compounds, so a missing competing phase is likelier than usual.", "In our tests on five chlorides and bromides, the gap in r²SCAN with a U was up to 1.5 eV too narrow.", "r²SCAN+U+rVV10 can choose the wrong magnetic order, or give one to a crystal that really has none."], "caution": "Some of these results are doubtful; see the notes after them.", "structure": {"cell": {"a": 5.149, "c": 17.108}, "sites": [["Fr", "4e", 0, 0, 0.3547], ["Mn", "2a", 0, 0, 0], ["Cl", "4c", 0, 0.5, 0], ["Cl", "4e", 0, 0, 0.1474]], "relaxed_in": "r²SCAN+U+rVV10 (U = 1.7 eV on Mn)", "starting_structure": "a guess, made by putting other elements into another crystal's structure, with its cell estimated from like compounds, by learned potentials and a fit to DFT's volumes"}, "values": {"neel_temperature_K": 38, "mean_field_temperature_K": 93, "curie_weiss_temperature_K": -100, "model_keeps_the_order": true, "magnon_bandwidth_meV": 9.6, "fastest_magnon_speed_km_per_s": 5.3, "mean_spins_with_what_they_induce_μB": {"Mn": 5.0}, "chief_couplings": [{"pair": "Mn–Mn", "distance_Å": 5.15, "neighbours": 4, "spins": "opposed", "J_meV": -6.26}, {"pair": "Mn–Mn", "distance_Å": 7.28, "neighbours": 4, "spins": "parallel", "J_meV": -0.23}]}, "ground_state": {"method": "r²SCAN+U+rVV10", "program": "dft", "energy_above_hull_meV_per_atom": 2, "magnetic_order": "antiferromagnetic"}, "notes_on_the_results": {"notes": ["They are fitted to E = −Σ J e·e over pairs of unit vectors, so a positive J favours parallel spins. There are 3 couplings, out to 9.3 Å, which take in those of longer bonds. Of the couplings, 1 is too small to tell from none, and taken as none. The fit misses the energies by 0.03 meV per spin, where those energies span 25 meV per spin.", "All of one atom's couplings add up to: Mn +24.1 meV. In such a sum each counts as positive where it favours this order. In the model, parallel spins lie 25 meV per spin above this order, with the structure held.", "In the model this order is stable against every small turn, so no spiral, canting or other order lies lower.", "In one direction its order has next to no stiffness, since its layers or chains are hardly coupled or since couplings cancel, and a lone layer or chain of such spins never quite orders. So the Monte Carlo's figure is only an estimate: the temperature at which the order spreads across the finite sample that was simulated, or across one of its layers. Whether and where the real crystal orders would depend on its anisotropy and on quantum fluctuations, which are left out.", "The magnons are from linear spin-wave theory without anisotropy. The long waves' speed in the slowest direction couldn't be settled."]}, "run_times": {"this_property": ["r²SCAN+U+rVV10 single point, 6 runs (14 atoms, spin-polarised): from 71 s (32 k-points) to 2.5 min (24 k-points) on 4 vCPUs (Intel Xeon), summing to 11 min.", "r²SCAN+U+rVV10 single point, 6 runs (28 atoms, spin-polarised): from 25 s to 77 s (both of those: 12 k-points) on 16 vCPUs, summing to 4.9 min.", "UppASD, classical Heisenberg Monte Carlo temperature scan with the model's ground state and spin waves (2 spins and 8 couplings per cell, supercells of some thousands of spins): 21 s on 16 vCPUs (Intel Xeon).", "Together these used 2.1 vCPU-hours."]}}